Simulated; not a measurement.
{"formula": "InAs", "space_group": "P6_3mc", "property": "point defect", "of": {"defect": "N on As's site"}, "method": {"name": "r²SCAN+rVV10 supercell at one k-point, searched from several starting structures in PBEsol, corrected for its size, and set against HSE06's band edges", "program": "VASP 6.6.1, with our DFT code for the band edges and the permittivity, and pydefect 0.10.1 for the correction", "known_error": "This sort of defect wasn't checked systematically, but donors' levels deeper than 0.1 eV were 0.4 eV from measured ones on average, and anion vacancies' 0.6 eV; formation energies were 0.5 eV off for Schottky and Frenkel pairs, nearly all in halides, and a like calculation of neutral oxygen vacancies was 0.8 eV off."}, "notes": ["N₂ is taken as no richer than at 1000 K and 1 bar, and all else is at 0 K."], "caution": "Some of these results are doubtful; see the notes after them.", "values": {"host_band_gap_eV": 0.47, "stable_charges": [0], "transition_levels": [], "formation_energy_with_fermi_level_at_valence_band_top_eV": {"0": 1.69, "-1": 3.15}, "formation_energy_with_fermi_level_in_mid_gap_eV": 1.69, "growth_for_these_energies": {"favours_the_defect": "most", "chemical_potentials_from_elements_at_0_K_eV": {"N": -1.03, "As": -0.71}, "in_equilibrium_with": ["elemental In", "N₂ gas at 1000 K and 1 bar"]}}, "structure": {"cell": {"a": 4.291, "c": 7.054}, "sites": [["In", "2b", "1/3", "2/3", 0], ["As", "2b", "1/3", "2/3", 0.3743]], "relaxed_in": "r²SCAN+rVV10", "starting_structure": "a calculated one from the Open Quantum Materials Database"}, "ground_state": {"method": "r²SCAN+rVV10", "program": "our DFT code", "energy_above_hull_meV_per_atom": 7, "magnetic_order": "none"}, "notes_on_the_results": {"notes": ["Charges from +2 to −2 were calculated, in a supercell of 48 atoms whose images lie 11.1 Å apart. There, at one mean-value k-point, away from Γ, VASP relaxed 15 defect structures with PBEsol, and then, with r²SCAN+rVV10, the best at each charge that the defect held. A relaxation stops, often at its first step in the second functional, once it is predicted to gain under 4 meV more in the first or 8 meV in the second, and that gain is counted. One that runs out of steps may have up to 50 meV left. The size correction (after Kumagai and Oba) uses a static permittivity of 13.1 to 14.5 by axis, from our DFT code's perturbation theory with r²SCAN. That functional gives this crystal a direct gap of only 0.21 eV, so the permittivity is a rough one, from a coarse k-mesh that avoids the points of high symmetry.", "Aligned by the mean electrostatic potential, HSE06's valence-band top lies 0.14 eV below r²SCAN+rVV10's, and its conduction-band bottom 0.15 eV above r²SCAN+rVV10's, whose gap is 0.18 eV with the supercell's settings. Unless it is said below, a deep level stays put while those edges move, so its depth changes by that edge's shift.", "The defect is neutral at every Fermi level, with no level in the gap.", "At a charge of 0, it has 4 In at 2.26 Å, where As had 4 In at 2.63 Å.", "With the Fermi level at the valence-band top, the formation energy is 4.59 eV at a charge of +2 and 4.85 eV at −2. By these runs those charges are never stable, and in a larger cell the defect may not keep them.", "At a charge of −1, where it isn't stable, the last carriers may be the band's own, which only so small a cell holds near the defect. An electron that might trap itself beside it wasn't sought. Only the nearest neighbours are listed, so longer bonds may be left out.", "The remaining notes are on the crystal's structure and ground state.", "The crystal lies 7 meV per atom above another structure of this formula, a measured one (COD 1537448) in space group F-43m.", "In r²SCAN+rVV10, a gap as narrow as this crystal's is often half the real one, or less."]}, "run_times": {"this_property": ["Our DFT code, r²SCAN single point, 2 runs (4 atoms): 6 s (108 k-points) and 10 s (486 k-points) on 4 vCPUs (Intel Xeon).", "Our DFT code, r²SCAN single point with band energies, 3 runs (4 atoms): from 6 s (245 k-points, bands at 3 k-points) to 14 s (245 k-points, bands at 112 k-points) on 4 vCPUs, summing to 28 s.", "Our DFT code, HSE06 single point (4 atoms, 196 k-points): 16 s on 16 vCPUs (AMD EPYC).", "Our DFT code, HSE06 single point with band energies (4 atoms, 196 k-points, bands at 3 k-points): 43 s on 16 vCPUs (AMD EPYC).", "Our DFT code, r²SCAN DFPT permittivity and Born charges with their ground state (4 atoms, 75 k-points): 95 s on 4 vCPUs (AMD EPYC).", "Our DFT code, r²SCAN DFPT Γ-point phonons with their ground state (4 atoms, 75 k-points): 3.8 min on 4 vCPUs (AMD EPYC).", "pydefect, finite-size charge corrections, 16 runs: 2 s each on 4 vCPUs (Intel Xeon), summing to 32 s.", "Its runs, timed or not, include those on the perfect crystal, and any on an element, but not those behind its hull of competing phases."]}}